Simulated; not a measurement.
{"formula": "SrCaTiNbO6", "space_group": "F-43m", "property": "plasma frequency and Fermi velocity", "method": {"name": "r²SCAN+U (U = 1.4 eV on Ti)", "program": "The DFT code and BoltzTraP2 26.3.1", "known_error": "In our tests on 28 metals, its plasma frequencies missed the measured ones by 13% in the median and were mostly too high, most of all in the magnets Fe and FeSn, at 1.7 and 2.6 times the measured."}, "notes": ["BoltzTraP2 interpolated the bands from 72 irreducible k-points. The sums over the Fermi surface are at 300 K, without spin–orbit coupling. The plasma frequency is Drude's, unscreened. All electrons are taken to have one mean free path λ, which isn't calculated. Correlations that make electrons heavier are left out.", "These figures depend on the U, and this method can leave a real Mott insulator metallic.", "These are the figures of the magnetic order that is given, and can change much with that order.", "The remaining notes are on the crystal's structure and ground state.", "r²SCAN+U can choose the wrong magnetic order, or give one to a crystal that really has none."], "caution": "The crystal's structure or ground state is in some doubt; see the notes after the results.", "structure": {"cell": {"a": 7.904}, "sites": [["Sr", "4a", 0, 0, 0], ["Ca", "4b", 0.5, 0.5, 0.5], ["Ti", "4c", 0.25, 0.25, 0.25], ["Nb", "4d", 0.75, 0.75, 0.75], ["O", "24g", 0.0018, 0.25, 0.25]], "relaxed_in": "r²SCAN+U (U = 1.4 eV on Ti)", "starting_structure": "a calculated one from the Materials Project"}, "values": {"plasma_frequency_eV": 3.56, "rms_fermi_velocity_1e5_m_per_s": 5.24, "resistivity_times_mean_free_path_1e-16_ohm_m2": 20.3, "spin_polarisation_of_current_percent": 16}, "ground_state": {"method": "r²SCAN+U", "program": "dft", "energy_above_hull_meV_per_atom": 53, "magnetic_order": "ferromagnetic", "kind_of_order_is_decided_in_this_method": false}, "notes_on_the_results": {"notes": ["The mean plasma frequency is 2.72 eV for the majority spin and 2.31 eV for the minority spin, which add in squares. In these sums the two spins have 0.12 and 0.10 states per eV and atom, with root-mean-square velocities of 5.47 and 4.96 × 10⁵ m/s. With one relaxation time, the current's spin polarisation is 16%, in favour of the majority spin.", "The remaining notes are on the crystal's structure and ground state.", "The magnetic order is undecided, since the lowest states are too close to rank with confidence.", "The crystal comes out as a metal with its U, which suits insulators: a U favours moments, and an order of charges or orbitals that would open a gap can be missed."]}, "run_times": {"this_property": ["r²SCAN+U single point with band energies (10 atoms, 9×9×9 k-mesh, bands at 35 k-points, spin-polarised): 19 s on 4 vCPUs (AMD EPYC).", "r²SCAN+U single point with band energies, 2 runs (10 atoms, 9×9×9 k-mesh, spin-polarised): 13 s (bands at 72 k-points) and 30 s (bands at 320 k-points) on 16 vCPUs (AMD EPYC).", "BoltzTraP2, band interpolation and Boltzmann transport, 2 runs (10 atoms, 6 bands): 4 s (35 irreducible k-points) and 5 s (72 irreducible k-points) on 4 vCPUs (AMD EPYC).", "Together these used 13 vCPU-minutes."]}}